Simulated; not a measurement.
{"formula": "Zr3AuAl3", "space_group": "Cmcm", "property": "relaxed structure and formation energy", "method": {"name": "r²SCAN", "program": "our DFT code", "known_error": "On alloys and other crystals with few anions or none in our tests, it missed measured formation enthalpies by 0.05 eV per atom and volumes by 1.5% on average. Its competing phases and elements may have used any of our builds. Put on one zero, their energies agreed within 0.13 meV per atom in nine of ten, but about one magnetic run in fifty ended in another state."}, "notes": ["A learned potential took the relaxation's first steps, and DFT finished it. No distortion of lower symmetry was looked for, except any that an order of spins or orbitals brings, so the crystal may be unstable against one.", "The values with spin–orbit coupling rest on a further run, with no atom moved. All the others leave it out. In our tests on six compounds, our DFT code and VASP differed by 0.01 eV per atom on average in the coupling's effect on the formation energy.", "The hull is built from a list of measured and predicted phases of these elements, in the same method. Most of those were relaxed by a learned potential and then loosely by DFT, which in a few left the potential's cell as it was.", "In our tests the cohesive energies of 22 transition metals missed by 0.4 eV per atom on average, and a compound carries its elements' errors in proportion.", "The states at the Fermi level are averaged over about 0.1 eV.", "A label such as Zr1 counts that element's sites, in the structure's order.", "The formation energy is relative to ω-Zr (lower in r²SCAN than its usual form), fcc Au and fcc Al.", "Our list of phases has no other structure of this formula, so none was compared."], "values": {"formation_energy_eV_per_atom": -0.544, "energy_above_hull_meV_per_atom": 79, "cohesive_energy_eV_per_atom": 5.01, "band_gap_eV": 0.0, "states_at_fermi_level_per_eV_per_atom": 0.54, "unenhanced_sommerfeld_coefficient_mJ_per_K2_per_mol_of_atoms": 1.28, "density_g_per_cm3": 6.8, "volume_Å3_per_atom": 19.25, "magnetic_order": "none", "formation_energy_with_spin_orbit_eV_per_atom": -0.56, "band_gap_with_spin_orbit_eV": 0.0, "states_at_fermi_level_with_spin_orbit_per_eV_per_atom": 0.54, "dimensions_of_bonding": 3, "is_polar": false, "nearest_neighbours_Å": {"Au–Al": 2.49, "Al–Al": 2.52, "Zr–Al": 2.84}, "neighbours": {"Zr1": "7 Al (1 at 2.84, 4 at 2.92 and 2 at 3.06 Å), 2 Au at 3.38 Å and 8 Zr (4 at 3.50, 2 at 3.73 and 2 at 3.82 Å)", "Zr2": "6 Al at 2.89 to 2.99 Å, 3 Au (2 at 3.15 and 1 at 3.38 Å) and 7 Zr at 3.42 to 3.82 Å", "Au": "4 Al at 2.49 Å and 8 Zr (4 at 3.15 and 4 at 3.38 Å)", "Al1": "2 Al at 2.52 Å (107° apart) and 7 Zr (1 at 2.84, 4 at 2.89 and 2 at 3.06 Å)", "Al2": "2 Au at 2.49 Å, 1 Al at 2.52 Å and 6 Zr at 2.92 to 2.99 Å"}, "shortest_distances_of_other_pairs_Å": {"Au–Au": 3.82}, "lowest_mixture_of_other_formulas": [{"formula": "Zr2AuAl3", "space_group": "R-3m", "share_of_atoms": 0.6, "formation_energy_eV_per_atom": -0.683, "structure_is_by_analogy": true}, {"formula": "Zr4AuAl2", "space_group": "Cmmm", "share_of_atoms": 0.3, "formation_energy_eV_per_atom": -0.539, "structure_is_from": "our own calculations"}, {"formula": "Zr4Al3", "space_group": "P6/mmm", "share_of_atoms": 0.1, "formation_energy_eV_per_atom": -0.512, "structure_is_from": "the Materials Project"}], "energy_above_that_mixture_meV_per_atom": 79}, "structure": {"cell": {"a": 3.818, "b": 10.451, "c": 13.51}, "sites": [["Zr", "4c", 0, 0.0015, 0.25], ["Zr", "8f", 0, 0.2969, 0.5987], ["Au", "4a", 0, 0, 0], ["Al", "4c", 0, 0.2731, 0.25], ["Al", "8f", 0, 0.4173, 0.1002]], "relaxed_in": "r²SCAN", "before_relaxation": {"source": "a calculated one from the Alexandria database", "space_group": "Cmcm", "cell": {"a": 3.818, "b": 10.501, "c": 13.586}, "sites": [["Zr", "4c", 0, 0.0011, 0.25], ["Zr", "8f", 0, 0.298, 0.5983], ["Au", "4a", 0, 0, 0], ["Al", "4c", 0, 0.2705, 0.25], ["Al", "8f", 0, 0.4159, 0.1014]]}}, "notes_on_the_results": {"notes": ["No lower state came from starting with parallel or opposed spins."]}, "run_times": {"relaxation_and_ground_state": ["The learned potential PET-MAD, first guess at the structure, which DFT may not use (14 atoms): 19 s on 4 vCPUs (AMD EPYC).", "Our DFT code, r²SCAN single point, 2 runs (14 atoms): 16 s (180 k-points, light settings) and 17 s (40 k-points, spin-polarised) on 4 vCPUs (AMD EPYC).", "Our DFT code, r²SCAN single point, 9 runs: from 9 s (14 atoms, 180 k-points, spin-polarised, light settings) to 37 s (28 atoms, 90 k-points, spin-polarised, light settings) on 16 vCPUs (AMD EPYC), summing to 2.3 min.", "Our DFT code, r²SCAN relaxation (14 atoms, 180 k-points, 7 steps): 16 s on 16 vCPUs (AMD EPYC).", "Our DFT code, r²SCAN single point with band energies (14 atoms, 160 k-points, bands at 169 k-points): 19 s on 16 vCPUs (AMD EPYC).", "Our DFT code, r²SCAN single point with density of states (14 atoms, 96 k-points, 768-point k-mesh for the density of states): 18 s on 16 vCPUs (AMD EPYC).", "Our DFT code, r²SCAN+SOC single point with density of states (14 atoms, 96 k-points, 768-point k-mesh for the density of states): 36 s on 16 vCPUs (AMD EPYC).", "Together these used 65 vCPU-minutes."]}}